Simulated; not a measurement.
{"formula": "MgMnAu2O6", "space_group": "C2/c", "property": "magnetic ordering temperature, exchange couplings and magnons", "method": {"name": "r²SCAN+U (U = 1.7 eV on Mn) fit to collinear orders' energies, with a classical Monte Carlo", "program": "The DFT code and UppASD 6.0.2", "known_error": "On oxides and fluorides with a U it was mostly too low, and came within a quarter of the measured ordering temperature for 7 of 9 in our first test but only 1 of 11 in a second, where it gave 0.1 to 2 times the measured one, and it was far too high for a ferromagnetic iodide."}, "notes": ["These values belong to the calculated collinear order, which may well not be the real one, and another order would have others.", "The couplings are from the energies of collinear orders, with the relaxed crystal held. 19 runs were made, in cells of up to 40 atoms. The k-meshes have 20 to 40 points.", "The model leaves out anisotropy, which can hold a collinear order against a small gain.", "The Curie–Weiss temperature is much rougher than an ordering temperature, and can have the wrong sign where couplings compete.", "A coupling's neighbours are the number of such pairs that an atom of its first site has, on average.", "With the same couplings, quantum spins S would have mean-field and Curie–Weiss temperatures (S + 1)/S times as large as these classical ones.", "With a U the couplings and magnons may still be too strong. Classical spins order too low, which can hide that in the temperature.", "The values leave out spin–orbit coupling.", "The remaining notes are on the crystal's structure and ground state.", "In our tests on oxides, the gap in r²SCAN with a U missed measured ones by 0.5 eV on average, and was about as often too wide as too narrow.", "r²SCAN+U can choose the wrong magnetic order, or give one to a crystal that really has none."], "caution": "Some of these results are doubtful; see the notes after them.", "values": {"neel_temperature_K": null, "mean_field_temperature_K": null, "curie_weiss_temperature_K": -21, "model_keeps_the_order": false, "magnon_bandwidth_meV": null, "mean_spins_with_what_they_induce_μB": {"Mn": 3.0}, "chief_couplings": [{"pair": "Mn–Mn", "distance_Å": 5.04, "neighbours": 2, "spins": "opposed", "J_meV": -1.14}, {"pair": "Mn–Mn", "distance_Å": 5.04, "neighbours": 2, "spins": "half opposed", "J_meV": 0.92}, {"pair": "Mn–Mn", "distance_Å": 5.35, "neighbours": 2, "spins": "opposed", "J_meV": -1.97}, {"pair": "Mn–Mn", "distance_Å": 5.56, "neighbours": 2, "spins": "half opposed", "J_meV": 0.07}, {"pair": "Mn–Mn", "distance_Å": 5.91, "neighbours": 2, "spins": "parallel", "J_meV": -0.39}, {"pair": "Mn–Mn", "distance_Å": 6.86, "neighbours": 4, "spins": "half opposed", "J_meV": -0.11}, {"pair": "Mn–Mn", "distance_Å": 8.13, "neighbours": 4, "spins": "half opposed", "J_meV": 0.01}, {"pair": "Mn–Mn", "distance_Å": 9.32, "neighbours": 2, "spins": "opposed", "J_meV": -0.04}]}, "structure": {"cell": {"a": 10.067, "b": 9.324, "c": 5.038, "beta": 97.16}, "sites": [["Mg", "4e", 0, 0.0781, 0.25], ["Mn", "4e", 0, 0.7344, 0.25], ["Au", "8f", 0.2338, 0.3436, 0.2454], ["O", "8f", 0.1022, 0.3986, 0.9401], ["O", "8f", 0.1052, 0.0966, 0.9257], ["O", "8f", 0.1147, 0.2289, 0.4701]], "relaxed_in": "r²SCAN+U (U = 1.7 eV on Mn)", "starting_structure": "a calculated one from the Alexandria database"}, "ground_state": {"method": "r²SCAN+U", "program": "dft", "energy_above_hull_meV_per_atom": 166, "magnetic_order": "antiferromagnetic"}, "notes_on_the_results": {"notes": ["They are fitted to E = −Σ J e·e over pairs of unit vectors, so a positive J favours parallel spins. There are 8 couplings, out to 9.3 Å, which take in those of longer bonds. The fit has no separate term for 4 bonds within that reach, the shortest at 8.55 Å, so their couplings are either missing or taken in by others. The fit misses the energies by 0.01 meV per spin, where those energies span 7.1 meV per spin.", "All of one atom's couplings add up to: Mn +5.52 meV. In such a sum each counts as positive where it favours this order. In the model, parallel spins lie 5.5 meV per spin above this order, with the structure held.", "Cooled in UppASD, the model ends in a spiral or canted state, 0.22 meV per spin below this order. That gain is 7.4% of the cooled state's energy. In that state the Mn–Mn pairs at 5.04 Å that are opposed in this order have a mean cosine of −0.26, and the Mn–Mn pairs at 5.04 Å that are parallel in this order have a mean cosine of +0.42.", "In a classical Monte Carlo (UppASD) the cooled state orders at 11 K, against 23 K in mean field. Since that state isn't the collinear order that was calculated, neither of its temperatures is given as a value."]}, "run_times": {"this_property": ["r²SCAN+U single point, 17 runs (40 atoms, spin-polarised): from 13 s to 68 s (both of those: 24 k-points) on 16 vCPUs (AMD EPYC), summing to 6.5 min.", "r²SCAN+U single point, 2 runs (20 atoms, 40 k-points, spin-polarised): 20 to 28 s each on 4 vCPUs (AMD EPYC).", "UppASD, classical Heisenberg Monte Carlo temperature scan with the model's ground state (4 spins and 40 couplings per cell, supercells of some thousands of spins): 40 s on 16 vCPUs (AMD EPYC).", "Together these used 2.0 vCPU-hours."]}}